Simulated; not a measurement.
{"formula": "NiAu2ScO6", "space_group": "C2/c", "property": "relaxed structure and formation energy", "method": {"name": "r²SCAN+U (U = 2.4 eV on Ni)", "program": "our DFT code", "known_error": "On oxides and halides with a U in our tests, it missed measured formation enthalpies by 0.03 eV per atom and volumes by 1% on average. Its competing phases and elements may have used any of our builds. Put on one zero, their energies agreed within 0.13 meV per atom in nine of ten, but about one magnetic run in fifty ended in another state."}, "notes": ["A learned potential took the relaxation's first steps, and DFT finished it. No distortion of lower symmetry was looked for, except any that an order of spins or orbitals brings, so the crystal may be unstable against one.", "The values with spin–orbit coupling rest on a further run, with no atom moved and the spins started along c. All the others leave it out. In our tests on six compounds, our DFT code and VASP differed by 0.01 eV per atom on average in the coupling's effect on the formation energy.", "The hull is built from a list of measured and predicted phases of these elements, in the same method. Most of those were relaxed by a learned potential and then loosely by DFT, which in a few left the potential's cell as it was.", "The energies of the metals with a U, and of O₂, F₂ and Cl₂, each have a shift that is fitted to measured formation enthalpies.", "The states at the Fermi level are averaged over about 0.1 eV.", "A label such as O1 counts that element's sites, in the structure's order.", "Our list of phases has no other structure of this formula, so none was compared.", "r²SCAN+U can choose the wrong magnetic order, or give one to a crystal that really has none."], "caution": "Some of these results are doubtful; see the notes after them.", "structure": {"cell": {"a": 12.358, "b": 7.378, "c": 5.764, "beta": 108.94}, "sites": [["Ni", "4e", 0, 0.2082, 0.25], ["Au", "8f", 0.2457, 0.1405, 0.7379], ["Sc", "4e", 0, 0.6268, 0.25], ["O", "8f", 0.0807, 0.1924, 0.5984], ["O", "8f", 0.0878, 0.4105, 0.1395], ["O", "8f", 0.1884, 0.111, 0.2136]], "relaxed_in": "r²SCAN+U (U = 2.4 eV on Ni)", "before_relaxation": {"source": "a calculated one from the Alexandria database", "space_group": "C2/c", "cell": {"a": 12.488, "b": 7.475, "c": 5.886, "beta": 109.08}, "sites": [["Ni", "4e", 0, 0.207, 0.25], ["Au", "8f", 0.2452, 0.1417, 0.7407], ["Sc", "4e", 0, 0.6243, 0.25], ["O", "8f", 0.0793, 0.194, 0.6007], ["O", "8f", 0.0874, 0.4103, 0.1362], ["O", "8f", 0.1875, 0.1098, 0.2343]]}}, "values": {"formation_energy_eV_per_atom": -1.204, "energy_above_hull_meV_per_atom": 161, "band_gap_eV": 0.0, "states_at_fermi_level_per_eV_per_atom": 0.29, "unenhanced_sommerfeld_coefficient_mJ_per_K2_per_mol_of_atoms": 0.67, "density_g_per_cm3": 7.93, "volume_Å3_per_atom": 12.43, "magnetic_order": "ferromagnetic", "kind_of_order_is_decided_in_this_method": true, "net_moment_μB_per_formula_unit": 1.0, "formation_energy_with_spin_orbit_eV_per_atom": -1.226, "band_gap_with_spin_orbit_eV": 0.0, "states_at_fermi_level_with_spin_orbit_per_eV_per_atom": 0.29, "dimensions_of_bonding": 3, "is_polar": false, "nearest_neighbours_Å": {"Ni–O": 1.93, "Au–O": 1.97, "Sc–O": 2.03}, "neighbours": {"Ni": "6 O (2 at 1.93, 2 at 2.06 and 2 at 2.51 Å)", "Au": "4 O (1 at 1.97, 2 at 1.98 and 1 at 1.99 Å) [AuO₄ square, angles 78 to 102°]", "Sc": "6 O (2 at 2.03, 2 at 2.14 and 2 at 2.17 Å) [ScO₆ octahedron, angles 74 to 112°]", "O1": "1 Ni at 1.93 Å, 1 Au at 1.97 Å and 1 Sc at 2.03 Å", "O2": "1 Au at 1.98 Å, 1 Ni at 2.06 Å and 2 Sc at 2.14 and 2.17 Å", "O3": "2 Au at 1.98 and 1.99 Å (137° apart) and 1 Ni at 2.51 Å"}, "shortest_distances_of_other_pairs_Å": {"Ni–Sc": 3.09, "Au–Au": 3.21, "Ni–Au": 3.31, "Sc–Sc": 3.44, "Au–Sc": 3.51}, "lowest_mixture_of_other_formulas": [{"formula": "Au3ScO6", "space_group": "C2/m", "share_of_atoms": 0.667, "formation_energy_eV_per_atom": -1.179, "structure_is_by_analogy": true}, {"formula": "Ni7O8", "space_group": "Fm-3m", "share_of_atoms": 0.214, "formation_energy_eV_per_atom": -1.166, "structure_is_from": "our own calculations"}, {"formula": "Sc2O3", "space_group": "Ia-3", "share_of_atoms": 0.083, "formation_energy_eV_per_atom": -3.946, "structure_is_from": "the Materials Project"}, {"formula": "O2", "share_of_atoms": 0.036}], "energy_above_that_mixture_meV_per_atom": 161}, "notes_on_the_results": {"notes": ["Through its 6 O, Ni shares edges with 2 Au and 3 Sc, and corners with 4 Au. Through its 4 O, Au shares an edge with 1 Ni, and corners with 2 Ni, 2 Au (Au–O–Au 137°) and 3 Sc. Through its 6 O, Sc shares edges with 3 Ni and 2 Sc, and corners with 6 Au.", "The formation energy is relative to Ni's fitted energy, fcc Au, hcp Sc (ferromagnetic in r²SCAN, unlike the real metal; the moments lower that metal by about 40 meV per Sc atom) and O₂'s fitted energy.", "Occupations of the d shells' natural orbitals, out of 1 for each spin, with U = 2.4 eV on Ni: Ni, majority 1.00 × 2, 0.99 × 2, 0.93 and minority 1.00, 0.99 × 2, 0.20, 0.12.", "The electrons with a U may settle in several states, and this is the lowest that a search found in this cell.", "It has no gap, as the valence and conduction bands overlap, by at least 0.49 eV.", "With spin–orbit coupling it has no gap, as the valence and conduction bands, of both spins together, overlap by at least 0.43 eV. Without it there is none, as they overlap by at least 0.49 eV. The two overlaps come from different k-points, so a change in them needn't all be the coupling's.", "The crystal comes out as a metal with its U, which suits insulators: a U favours moments, and an order of charges or orbitals that would open a gap can be missed."]}, "run_times": {"relaxation_and_ground_state": ["The learned potential PET-OMat, first guess at the structure, which DFT may not use (20 atoms): 8 s on 4 vCPUs (AMD EPYC).", "Our DFT code, r²SCAN+U single point, 4 runs (20 atoms, spin-polarised): from 13 s (24 k-points, light settings) to 26 s (36 k-points) on 4 vCPUs (AMD EPYC), summing to 80 s.", "Our DFT code, r²SCAN+U single point, 23 runs: from 10 s (20 atoms, 120 k-points, light settings) to 2.8 min (40 atoms, 240 k-points, spin-polarised) on 16 vCPUs (AMD EPYC), summing to 19 min.", "Our DFT code, r²SCAN+U search for the lowest filling of the orbitals, 2 runs (20 atoms, 12 k-points, spin-polarised, light settings): 24 to 91 s each on 4 vCPUs (AMD EPYC).", "Our DFT code, r²SCAN+U relaxation, 6 runs (spin-polarised): from 45 s (20 atoms, 150 k-points, 7 steps) to 6.9 min (40 atoms, 240 k-points, 7 steps) on 16 vCPUs (AMD EPYC), summing to 17 min.", "Our DFT code, r²SCAN+U single point with band energies, 5 runs (20 atoms, 480 k-points, spin-polarised): from 39 s (bands at 10 k-points) to 69 s (bands at 278 k-points) on 16 vCPUs (AMD EPYC), summing to 4.4 min.", "Our DFT code, r²SCAN+U single point with density of states (20 atoms, 75 k-points, 600-point k-mesh for the density of states, spin-polarised): 33 s on 16 vCPUs (AMD EPYC).", "Our DFT code, r²SCAN+U+SOC single point with density of states (20 atoms, 75 k-points, 600-point k-mesh for the density of states): 1.8 min on 16 vCPUs (AMD EPYC).", "Our DFT code, r²SCAN+U+SOC single point with band energies (20 atoms, 75 k-points, bands at 18 k-points): 42 s on 16 vCPUs (AMD EPYC).", "Together these used 12 vCPU-hours."]}}